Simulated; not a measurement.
{"formula": "C10H10Na2O8S2", "space_group": "P2_1/c", "property": "point defect", "of": {"defect": "N on O's site", "site": ["O", "4e", 0.1833, 0.6077, 0.8395]}, "method": {"name": "DD-RSH-CAM supercell at one k-point, with the atoms held where r²SCAN+rVV10 left them after a search in PBEsol, and corrected for its size", "program": "VASP 6.6.1, with our DFT code for the band gap and the permittivities, and pydefect 0.10.1 for the correction", "known_error": "Four deep acceptors' levels were 0.4 to 1.2 eV deeper than measured."}, "notes": ["VASP then ran DD-RSH-CAM on four of the defect's structures and on the perfect cell, with the atoms held. Those are the states that were stable in r²SCAN or might become so, and the hybrid hasn't tested any other charge. The valence-band top is the perfect cell's highest level, moved by r²SCAN's step from its k-point to the true top, and the gap of 5.4 eV is DD-RSH-CAM's by our DFT code. DD-RSH-CAM's share of exact exchange falls from 100% at short range to 38% at long range, which is the inverse of the crystal's electronic permittivity, and is half way between at 0.4 Å.", "The remaining notes are on the crystal's structure and ground state.", "The gap in r²SCAN+rVV10 is typically 20 to 30% too narrow, by our tests."], "caution": "Some of these results are doubtful; see the notes after them.", "structure": {"cell": {"a": 11.388, "b": 5.481, "c": 10.557, "beta": 97.23}, "sites": [["Na", "4e", 0.0874, 0.0976, 0.1599], ["H", "4e", 0.1227, 0.1456, 0.8806], ["H", "4e", 0.1336, 0.5798, 0.2943], ["H", "4e", 0.3156, 0.237, 0.8662], ["H", "4e", 0.3201, 0.5635, 0.6419], ["H", "4e", 0.4674, -0.0196, 0.7919], ["C", "4e", 0.3529, 0.6298, 0.0273], ["C", "4e", 0.3865, 0.6787, 0.6076], ["C", "4e", 0.4077, 0.2232, 0.3968], ["C", "4e", 0.4385, 0.0247, 0.4802], ["C", "4e", 0.4929, 0.1326, 0.8545], ["O", "4e", 0.0922, 0.0752, 0.7979], ["O", "4e", 0.1351, 0.7354, 0.5424], ["O", "4e", 0.1745, 0.1692, 0.5173], ["O", "4e", 0.1833, 0.6077, 0.8395], ["S", "4e", 0.1994, 0.5813, 0.9792]], "relaxed_in": "r²SCAN+rVV10", "starting_structure": "a measured one from the Crystallography Open Database"}, "values": {"host_band_gap_eV": 5.45, "stable_charges": [1, 0, -1], "transition_levels": [{"charges": "+1/0", "above_valence_band_eV": 1.56, "below_conduction_band_eV": 3.88}, {"charges": "0/-1", "above_valence_band_eV": 3.46, "below_conduction_band_eV": 1.99}]}, "ground_state": {"method": "r²SCAN+rVV10", "program": "our DFT code", "energy_above_hull_meV_per_atom": 147, "magnetic_order": "none"}, "notes_on_the_results": {"notes": ["Charges from +1 to −1 were calculated, in a supercell of 128 atoms whose images lie 11.0 Å apart. There, at one mean-value k-point, away from Γ, VASP relaxed twelve defect structures with PBEsol, and then, with r²SCAN+rVV10, the best at each charge that the defect held. A relaxation stops, often at its first step in the second functional, once it is predicted to gain under 4 meV more in the first or 8 meV in the second, and that gain is counted. One that runs out of steps may have up to 50 meV left. The size correction (after Kumagai and Oba) uses a static permittivity of 3.8 to 4.8 by axis. Of two sites it is on the one that is lowest at a charge of −1, by 0.10 eV in PBEsol. Its other charges were started only there, and on another site its levels may differ. Of the four sites that O has, only three were calculated.", "As the Fermi level rises through the gap, the defect's charge goes from +1 to 0, then −1. (+1/0) lies 1.56 eV above the valence-band top and 3.88 eV below the conduction-band bottom. (0/−1) lies 3.46 eV above the valence-band top and 1.99 eV below the conduction-band bottom.", "Counting from the valence-band top, the study from r²SCAN+rVV10's energies, in HSE06's gap of 3.7 eV, has (+1/0) unsettled at 0.17 eV; (0/−1) at 2.95 eV. That puts (0/−1) 0.79 eV below HSE06's conduction-band bottom. That study's energy at a charge of 0 isn't plain r²SCAN's, whose self-interaction tends to spread a carrier. The trapped hole's energy is taken from its orbital, as calculated in the same structure without that carrier.", "At a charge of −1, it has 1 C at 1.37 Å and 1 S at 1.60 Å, where O had 1 S at 1.47 Å, and lies 2.4 Å off the site, and one O atom has moved 2.3 Å towards the defect's site. At a charge of 0, with one unpaired electron and 49% of the atoms' spin on one N and two C, it has 1 C at 1.34 Å, where O had 1 S at 1.47 Å (of which 1 S is now 1.68 Å away), and lies 2.4 Å off the site, and one O atom has moved 2.3 Å towards the defect's site. At a charge of +1, it has 1 C at 1.41 Å and 1 S at 1.51 Å, where O had 1 S at 1.47 Å, and lies 1.7 Å off the site, and one O atom has moved 1.9 Å off its site.", "At a charge of 0, DD-RSH-CAM leaves a force of 4.2 eV/Å, net of any in the perfect cell, on an atom, so that state might gain up to some tenths of an eV by relaxing. With self-interaction taken out, the study in r²SCAN traps a hole 2.95 eV from the valence-band top, at a charge of 0. Methods can differ by half an eV or more on such a carrier, even on one structure.", "It didn't settle on every site, so a lower one may have been missed.", "At a charge of −1 and 0 it has moved so far that it is really an interstitial beside a vacancy. Only the nearest neighbours are listed, so longer bonds may be left out.", "In the study in r²SCAN, the last hole at a charge of +1 is bound hardly more deeply, if at all, than one that traps itself in the perfect crystal, which gains perhaps 0.25 eV with its self-interaction avoided. So it may belong or pass to the host, and that charge may not be stable. In our tests on nine oxides of Zn, Cd or main-group metals, DD-RSH-CAM's gap was always wider than the measured one, by 0.7 eV on average. So this gap may be too wide, and levels may lie nearer one edge or both than is given.", "The remaining notes are on the crystal's structure and ground state.", "Its volume ends 5% smaller than in the measured structure from which it began."]}, "run_times": {"this_property": ["Our DFT code, r²SCAN DFPT permittivity and Born charges with their ground state (64 atoms, 16 k-points, further k-points of its own for the field's response): 50 s on 16 vCPUs (Intel Xeon).", "Our DFT code, RPA@r²SCAN dielectric matrix at one q-point with its ground state (64 atoms, 2 k-points, 2,727 empty bands, 100 eV screening cutoff): 4.2 min on 16 vCPUs (Intel Xeon).", "Our DFT code, DD-RSH-CAM single point (64 atoms, 8 k-points): 2.6 min on 32 vCPUs (Intel Xeon).", "Our DFT code, DD-RSH-CAM's screened stand-in single point with band energies (64 atoms, 8 k-points, bands at 1 k-point): 4.4 min on 32 vCPUs (AMD EPYC).", "Our DFT code, r²SCAN single point, 2 runs (64 atoms): 9 s (16 k-points) and 17 s (72 k-points) on 16 vCPUs (AMD EPYC).", "Our DFT code, r²SCAN single point with band energies, 3 runs (64 atoms): from 10 s (36 k-points, bands at 4 k-points) to 37 s (16 k-points, bands at 67 k-points) on 16 vCPUs (AMD EPYC), summing to 62 s.", "Our DFT code, HSE06 single point with band energies (64 atoms, 8 k-points, bands at 1 k-point): 1.8 min on 32 vCPUs (Intel Xeon).", "Our DFT code, r²SCAN DFPT Γ-point phonons, permittivity and Born charges with their ground state (64 atoms, 16 k-points, further k-points of its own for the field's response): 2.8 min on 16 vCPUs (AMD EPYC).", "pydefect, finite-size charge corrections, 36 runs: 2 to 4 s each on 4 vCPUs, summing to 87 s.", "Its runs, timed or not, include those on the perfect crystal, and the semilocal search for the defect's structures."]}}